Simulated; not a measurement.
{"formula": "CaFe0.5Mg0.5Si2O6", "space_group": "C2/c", "property": "random alloy", "of": {"alloy": "CaFe1-xMgxSi2O6", "x": 0.5}, "method": {"name": "r²SCAN+U (U = 2.5 eV on Fe) on a special quasirandom cell of 120 atoms, at 0 K and without the entropy of mixing; the gap is HSE06's without spin–orbit coupling, from that cell's highest filled level to its lowest empty one", "program": "The DFT code, and icet 4.0 for the arrangement", "known_error": "In our tests on 44 magnetic insulators of 3d metals, HSE06 missed the measured gap, mostly an edge of absorption, by 0.7 eV on average, and was usually too wide."}, "notes": ["The gap is that of one small arrangement, whose outermost levels may lie on a few atoms, so it can differ in a larger cell.", "In our tests two codes' mixing energies differed by up to 1.3 meV per atom, which here would be 0.05 eV in the interaction parameter.", "r²SCAN+U can choose the wrong magnetic order for an end member, or give one to a crystal that really has none.", "The cell has only 12 shared sites, so it is a rough stand-in for a random alloy.", "The distances are means over each shared site's 6 nearest atoms."], "caution": "Some of these results are doubtful; see the notes after them.", "structure": {"cell": {"a": 9.815, "b": 8.958, "c": 5.263, "beta": 105.43}, "sites": [["Ca", "4e", 0, 0.1999, 0.25], [{"Fe": 0.5, "Mg": 0.5}, "4e", 0, 0.5919, 0.25], ["Si", "8f", 0.2128, 0.093, 0.7668], ["O", "8f", 0.1179, 0.4107, 0.1485], ["O", "8f", 0.1376, 0.2487, 0.6773], ["O", "8f", 0.1496, 0.0182, 0.0029]], "relaxed_in": "r²SCAN+U", "starting_structure": "one between the relaxed CaFeSi2O6 and CaMgSi2O6, both begun in the structure of CaFeSi2O6, which is a measured one from the Crystallography Open Database"}, "values": {"band_gap_eV": 3.81, "mixing_energy_meV_per_atom": 0.7, "interaction_parameter_eV_per_shared_site": 0.028, "formation_energy_eV_per_atom": -3.106, "net_spin_moment_μB_per_atom": null, "mean_sizes_of_spin_moments_in_atomic_spheres_μB": {"Fe": 3.45}, "density_g_per_cm3": 3.46, "volume_Å3_per_atom": 11.15, "volume_above_vegards_law_percent": 0.0, "mean_nearest_neighbour_distances_Å": {"Fe–O": 2.13, "Mg–O": 2.08}}, "ground_state": {"method": "r²SCAN+U", "program": "dft", "energy_above_hull_meV_per_atom": 1}, "notes_on_the_results": {"notes": ["The cell's spins were started in the antiferromagnetic order that was found for CaFeSi2O6, with its ions' orbitals filled as in the end members. No other start was tried, so a lower state may exist, and a real alloy's spins may be disordered. The mixing energy is taken from each end member's own lowest state, which for CaMgSi2O6 has no moments.", "The cell's net moment of 0.07 μB per atom doesn't count as a value, since it depends on how this one arrangement shares the atoms between the two directions of spin.", "The structure is the supercell's average, in CaFeSi2O6's symmetry, and the atoms lie up to 0.08 Å from its sites. A learned potential took the relaxation's first steps, and DFT finished it.", "The formation energy is relative to fcc Ca, Fe's fitted energy, hcp Mg, diamond Si and O₂'s fitted energy.", "Another structure of this formula, one from the Materials Project in space group P2_1, is level with the crystal, and has nearly the same volume."]}, "run_times": {"this_property": ["r²SCAN+U single point, 9 runs: from 10 s (20 atoms, 48 k-points, light settings) to 21 s (20 atoms, 48 k-points, spin-polarised, light settings) on 4 vCPUs (AMD EPYC), summing to 2.5 min.", "r²SCAN+U single point, 12 runs (spin-polarised): from 7 s (20 atoms, 64 k-points, light settings) to 27 s (40 atoms, 90 k-points) on 16 vCPUs (AMD EPYC), summing to 2.4 min.", "r²SCAN+U search for the lowest filling of the orbitals, 2 runs (spin-polarised, light settings): 19 s (40 atoms, 6 k-points) and 36 s (20 atoms, 12 k-points) on 4 vCPUs (AMD EPYC).", "r²SCAN+U relaxation (20 atoms, 45 k-points, spin-polarised, 6 steps): 10 s on 16 vCPUs (AMD EPYC).", "r²SCAN+U single point with band energies, 2 runs (40 atoms, 90 k-points, spin-polarised): 35 s (bands at 25 k-points) and 73 s (bands at 81 k-points) on 16 vCPUs (AMD EPYC).", "The learned potential PET-MAD, first guess at the structure, which DFT may not use (20 atoms): 15 s on 4 vCPUs (Intel Xeon).", "r²SCAN single point (20 atoms, 45 k-points, spin-polarised): 16 s on 4 vCPUs (Intel Xeon).", "r²SCAN single point (20 atoms, 168 k-points): 7 s on 16 vCPUs (AMD EPYC).", "r²SCAN relaxation (20 atoms, 45 k-points, 5 steps): 7 s on 16 vCPUs (AMD EPYC).", "r²SCAN single point with band energies, 2 runs (20 atoms, 168 k-points): 9 s (bands at 6 k-points) and 14 s (bands at 105 k-points) on 16 vCPUs (AMD EPYC).", "The learned potential PET-OMat, relaxations of the shaken end members, with the choice of their supercell (120 atoms): 70 s on 4 vCPUs (Intel Xeon).", "icet and the learned potential PET-OMat, search for a special quasirandom structure, and its relaxation to start DFT from (120 atoms): 43 s on 4 vCPUs (Intel Xeon).", "r²SCAN+U relaxation, unconverged (120 atoms, 12 k-points, spin-polarised, 6 steps): 8.2 min on 16 vCPUs (AMD EPYC).", "r²SCAN+U relaxation (120 atoms, 12 k-points, spin-polarised, 4 steps): 4.4 min on 16 vCPUs (AMD EPYC).", "r²SCAN+U single point (120 atoms, 36 k-points, spin-polarised): 8.1 min on 16 vCPUs (AMD EPYC).", "r²SCAN+U single point with band energies, 2 runs (120 atoms, 36 k-points, spin-polarised): 11 min (bands at 30 k-points) and 15 min (bands at 50 k-points) on 16 vCPUs (AMD EPYC).", "HSE06 single point with band energies, 2 runs (120 atoms, 4 k-points, bands at 1 k-point, spin-polarised): 4.3 to 4.6 min each on 32 vCPUs.", "PBEsol+U single point, 2 runs (120 atoms, 4 k-points, spin-polarised): 40 to 68 s each on 16 vCPUs (AMD EPYC).", "PBEsol+U search for the lowest filling of the orbitals (120 atoms, 4 k-points, spin-polarised, light settings): 4.7 min on 16 vCPUs (AMD EPYC).", "Together these used 21 vCPU-hours.", "Its runs, timed or not, include those on its pure end members."]}}